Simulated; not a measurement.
{"formula": "HgThCl6", "space_group": "R-3", "property": "spin–orbit splittings at the band edges", "method": {"name": "r²SCAN with spin–orbit coupling", "program": "dft", "known_error": "In our tests on 11 semiconductors with no atom heavier than tellurium, r²SCAN's split-off energies were typically 5% under the measured ones (in Carrier and Wei, arXiv:cond-mat/0403409), while its gaps are usually too narrow, and its spin splittings have had only one test against measurement (Sakano et al., arXiv:1205.3005)."}, "notes": ["The bands, and so the gap, were made self-consistent with spin–orbit coupling, with no atom moved.", "The crystal has an inversion, which with time reversal keeps every level twofold, so no band's spins are split.", "Coordinates of k are in the reciprocal axes of the conventional cell.", "The remaining notes are on the crystal's structure and ground state.", "The gap of a halide in r²SCAN+rVV10 is typically 25 to 35% too narrow, by our tests."], "values": {"r²SCAN_gap_without_the_coupling_eV": 3.18, "r²SCAN_gap_with_the_coupling_eV": 3.16, "valence_top_at": "near k = (0.53, −0.42, 0.82)", "conduction_bottom_at": "zone-boundary point k = (0, 0.5, 1)", "valence_spin_splitting_meV": 0, "valence_spin_splitting_coefficient_α_eV_Å": 0, "conduction_spin_splitting_meV": 0, "conduction_spin_splitting_coefficient_α_eV_Å": 0}, "structure": {"cell": {"a": 6.492, "c": 18.425}, "sites": [["Hg", "3a", 0, 0, 0], ["Th", "3b", 0, 0, 0.5], ["Cl", "18f", -0.0013, 0.3228, 0.2508]], "relaxed_in": "r²SCAN+rVV10", "starting_structure": "a calculated one from the Alexandria database"}, "ground_state": {"method": "r²SCAN+rVV10", "program": "dft", "energy_above_hull_meV_per_atom": 82, "magnetic_order": "none"}, "notes_on_the_results": {"notes": ["Without the coupling, neither edge is a threefold level that lies clear of the other bands, so no split-off energy is given."]}, "run_times": {"this_property": ["r²SCAN single point, 2 runs (8 atoms): 6 s (50 k-points) and 12 s (200 k-points) on 4 vCPUs (Intel Xeon).", "r²SCAN single point with band energies, 2 runs (8 atoms, 50 k-points): 9 s (bands at 39 k-points) and 10 s (bands at 63 k-points) on 4 vCPUs (Intel Xeon).", "r²SCAN+SOC single point with band energies (8 atoms, 50 k-points, with a search for the band edges over many further k-points): 10 s on 16 vCPUs (Intel Xeon).", "Together these used 5.1 vCPU-minutes."]}}